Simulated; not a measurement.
{"formula": "RaCuAmS3", "space_group": "Cmcm", "property": "magnetic ground state among collinear orders", "method": {"name": "r²SCAN", "program": "dft", "known_error": "On compounds of Ce, Yb and the actinides in our tests, it told rightly whether a magnet has a net moment or is an antiferromagnet in 29 of 41, and gave moments to 30 of 43 that have no magnetic order."}, "notes": ["The moments are spins alone, and a site's is that within a sphere whose radius is about 0.4 of its atom's shortest bond.", "A label such as S1 counts that element's sites, in the structure's order.", "The values with spin–orbit coupling rest on a further run, with no atom moved and the spins started along c. All the others leave it out.", "The polarisation is averaged over about 0.1 eV.", "Nearly all the compounds of Am and Ra from which the hull is built are copies of like elements' compounds, so a missing competing phase is likelier than usual.", "A partly filled 5f shell has several states in r²SCAN, and a calculation can end in one that is up to 0.1 eV per atom above the lowest, with another gap and another ranking of the magnetic orders. In our tests against measurement, r²SCAN bound trivalent americium too weakly, by about 0.8 eV for each Am atom, and tetravalent by 0.4. So it can make americium divalent where it really isn't.", "The moments on americium are the spins alone, without the orbital moment. In trivalent americium, the usual kind, the orbital moment cancels the spin, so americium may really have no moment.", "r²SCAN can give a metal moments that are too large, or that the real one lacks, and can choose the wrong order."], "caution": "Some of these results are doubtful; see the notes after them.", "structure": {"cell": {"a": 4.111, "b": 13.777, "c": 10.508}, "sites": [["Ra", "4c", 0, 0.2581, 0.25], ["Cu", "4c", 0, 0.5357, 0.25], ["Am", "4a", 0, 0, 0], ["S", "4c", 0, 0.9431, 0.25], ["S", "8f", 0, 0.3691, 0.5672]], "relaxed_in": "r²SCAN", "starting_structure": "a guess, made by putting other elements into another crystal's structure, with its cell estimated from like compounds, by learned potentials and a fit to DFT's volumes"}, "values": {"magnetic_order": "ferromagnetic", "kind_of_order_is_decided_in_this_method": false, "net_moment_μB_per_formula_unit": 6.0, "magnetisation_T": 0.47, "site_moments_μB": {"Cu": -0.07, "Am": 5.88, "S1": -0.07, "S2": -0.07}, "spin_polarisation_at_fermi_level_percent": 100, "whole_band_gap_of_the_insulating_spin_eV": 2.07, "with_spin_orbit": {"sizes_of_spin_moments_μB": {"Am": 5.67}, "net_spin_moment_μB_per_formula_unit": 5.85}, "without_it_on_the_same_k_points": {"sizes_of_spin_moments_μB": {"Am": 5.88}, "net_spin_moment_μB_per_formula_unit": 6.0}, "list_of_orders": [{"order": "parallel spins", "energy_meV_per_magnetic_atom": 0}, {"order": "spins opposed in none of the Am–Am pairs at 4.11 Å, none at 5.25 Å and all at 7.19 Å", "energy_meV_per_magnetic_atom": 2.9}, {"order": "spins opposed in none of the Am–Am pairs at 4.11 Å, half at 5.25 Å and none at 7.19 Å", "energy_meV_per_magnetic_atom": 22}, {"order": "spins opposed in all of the Am–Am pairs at 4.11 Å, none at 5.25 Å and half at 7.19 Å", "energy_meV_per_magnetic_atom": 23}, {"order": "spins opposed in none of the Am–Am pairs at 4.11 Å, all at 5.25 Å and none at 7.19 Å", "energy_meV_per_magnetic_atom": 48}]}, "ground_state": {"method": "r²SCAN", "program": "dft", "energy_above_hull_meV_per_atom": 0}, "notes_on_the_results": {"notes": ["By their coarse meshes of k-points, the list's energies can be several meV off.", "The magnetic order is undecided, since the lowest states are too close to rank with confidence. One of them has opposed spins and no net moment, and the values are for another. The pairs that S bridges at over 140° are Am–S–Am at 5.25 Å (147°).", "This is the lowest state found from ten collinear starts. The list's distances and energies, per Am, are from rougher runs with fewer k-points, on the structure relaxed from parallel spins. With the full k-points, and relaxed only where that promised a gain, the best other state lies 3.2 meV per Am higher. The list leaves out further states, from +23 up.", "It is a half-metal, with its gap in the minority spin. r²SCAN puts the filled 5f levels of americium too high and the empty ones too low, which can close a gap, and then makes its magnetic order and spin polarisation unreliable.", "Spin–orbit coupling takes the ground state's density of states at the Fermi level from 0.44 to 0.57 per eV per atom."]}}